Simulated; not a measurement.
{"formula": "Ni2HfGa", "space_group": "Fm-3m", "property": "electron–phonon coupling and superconductivity", "method": {"name": "Harmonic phonons and their coupling to the electrons by linear response in PBEsol, with spin–orbit coupling, and then the isotropic Eliashberg equations, with an assumed μ* of 0.13, the conventional value (arXiv:cond-mat/9604124), which we take at the phonons' root mean square energy", "program": "dft", "known_error": "In our tests on 11 heavy superconductors it gave 0.4 to 3.4 times the measured transition temperatures, and typically 0.8 times."}, "notes": ["The mesh of phonons stands for a supercell 13 Å wide. The electrons' smearing of 0.4 eV, with which the phonons were calculated, can hide a weak charge-density wave. For the sums over the Fermi surface, the phonons and their coupling were interpolated onto a much denser mesh.", "In our test, V and two compounds of Ni got three to five times their measured transitions, and other crystals that are rich in V, Cr or Ni may too.", "Our own script gets the gap at 0 K, which is Δ and not 2Δ, from the isotropic transition by Mitrović's fit, the coherence length from that gap, and the penetration depth from λ and the plasma energy, as means over directions for a crystal without defects.", "It's in PBEsol since we don't run r²SCAN's linear response with spin–orbit coupling.", "The remaining notes are on the crystal's structure and ground state.", "A real form can lie above another if it is made at high pressure or temperature. DFT can also misrank two forms, as r²SCAN puts rutile above anatase, and hcp Co above bcc."], "caution": "Some of these results are doubtful; see the notes after them.", "values": {"electron_phonon_coupling_lambda": 0.87, "lambda_by_the_element_that_moves": {"Ni": 0.44, "Hf": 0.32, "Ga": 0.1}, "three_lowest_branches_share_of_lambda_percent": 72, "most_strongly_coupled_share_of_the_zone_that_gives_half_of_lambda_percent": 35, "superconducting_temperature_K": 4.2, "superconducting_temperature_at_other_mu_star_K": {"0.10": 5.2, "0.16": 3.2}, "superconducting_temperature_anisotropic_K": 4.4, "superconducting_temperature_by_mcmillans_formula_K": 4.5, "superconducting_temperature_by_allen_and_dynes_formula_K": 4.7, "superconducting_gap_meV": 0.67, "gap_spread_percent": 44, "london_penetration_depth_nm": 64, "coherence_length_nm": 61, "sommerfeld_coefficient_with_phonon_enhancement_mJ_per_K2_per_mol_of_formula_units": 12, "states_of_both_spins_at_fermi_level_per_eV_per_atom": 0.71, "plasma_energy_eV": 4.2, "root_mean_square_fermi_speed_1e6_m_per_s": 0.36, "coupling_weighted_logarithmic_mean_phonon_energy_meV": 8.6, "coupling_weighted_root_mean_square_phonon_energy_meV": 12, "lambda_times_mean_square_phonon_energy_meV2": 130, "phonon_energy_below_which_half_of_lambda_lies_meV": 7.6, "highest_phonon_energy_meV": 26}, "structure": {"cell": {"a": 6.024}, "sites": [["Ni", "8c", 0.25, 0.25, 0.25], ["Hf", "4a", 0, 0, 0], ["Ga", "4b", 0.5, 0.5, 0.5]], "relaxed_in": "r²SCAN", "starting_structure": "a measured one from the Crystallography Open Database"}, "ground_state": {"method": "r²SCAN", "program": "dft", "energy_above_hull_meV_per_atom": 56, "magnetic_order": "none"}, "notes_on_the_results": {"notes": ["The values aren't for the structure given, but for the one to which it relaxes again in PBEsol without spin–orbit coupling, where its volume is 1.1% smaller.", "The anisotropic transition temperature is from equations that let the gap vary over the Fermi surface, and follow the density of states away from the Fermi level. At a quarter of that temperature, the middle 90% of the states at the Fermi level have gaps of 0.48 to 0.79 meV, a spread of 44% of their mean.", "With an eighth of the points on the mesh for the Fermi surface, λ comes out within 1%, and the transition within 0.1 K. The full mesh's density of states is within 3% of the converged one. The phonons' own mesh wasn't refined. The phonons were calculated directly at none of the wavevectors that would double the primitive cell, so an instability there could be missed.", "The remaining notes are on the crystal's structure and ground state.", "The crystal lies 56 meV per atom above another structure of this formula, one from Alexandria in space group P6_3/mmc."]}, "run_times": {"this_property": ["PBEsol single point (4 atoms, 6×6×6 k-mesh): 4 s on 4 vCPUs (AMD EPYC).", "PBEsol relaxation, 2 runs (4 atoms): 9 s (9×9×9 k-mesh, 5 steps) and 12 s (16×16×16 k-mesh, 4 steps) on 4 vCPUs.", "PBEsol+SOC DFPT electron–phonon coupling with its ground state, Boltzmann resistivity and Eliashberg equations (4 atoms, 9×9×9 k-mesh, 3×3×3 q-mesh, 24×24×24 fine k- and q-mesh): 20 min on 60 vCPUs (Intel Xeon).", "Together these used 20 vCPU-hours."]}}